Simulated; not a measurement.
{"formula": "NaPdNp2S4", "space_group": "Cmcm", "property": "relaxed structure and formation energy", "method": {"name": "r²SCAN", "program": "dft", "known_error": "On compounds of Pa to Cm in our tests, with or without rVV10, it missed over 50 measured formation enthalpies by 0.07 to 0.08 eV per atom and 147 volumes by 2.2% on average."}, "notes": ["A learned potential took the relaxation's first steps, and DFT finished it. No distortion of lower symmetry was looked for, except any that an order of spins or orbitals brings, so the crystal may be unstable against one.", "The values with spin–orbit coupling rest on a further run, with no atom moved and the spins started along c. All the others leave it out. With Pa to Cm we haven't tested the coupling's effect on the formation energy against measurement, and it can differ much between functionals and between programs.", "The hull is built from a list of measured and predicted phases of these elements, in the same method. Most of those were relaxed by a learned potential and then loosely by DFT, which in a few left the potential's cell as it was.", "In our tests the cohesive energies of 22 transition metals missed by 0.4 eV per atom on average, and a compound carries its elements' errors in proportion.", "In our tests the cohesive energies of Th to Cm missed by up to 1 eV per atom.", "The states at the Fermi level are averaged over about 0.1 eV.", "A label such as S1 counts that element's sites, in the structure's order.", "The formation energy is relative to bcc Na, fcc Pd (ferromagnetic in r²SCAN, unlike the real metal; the moments lower that metal by about 10 meV per Pd atom), α-Np and orthorhombic S₈.", "Our list of phases has no other structure of this formula, so none was compared.", "A partly filled 5f shell has several states in r²SCAN, and a calculation can end in one that is up to 0.1 eV per atom above the lowest, with another gap and another ranking of the magnetic orders. In our tests, r²SCAN's volumes for metals with moments on uranium, plutonium or americium ran from 6% too small to 15% too large.", "The moments on neptunium are the spins alone, without the orbital moment, which opposes the spin and is usually as large or larger. The real moments on neptunium, and their order, may be quite different, and in many such metals they vanish.", "Neptunium has no stable isotope, so this crystal is radioactive.", "DFT can miss strong correlation in the 5f bands of neptunium, so the real states at the Fermi level may be quite different.", "r²SCAN can give a metal moments that are too large, or that the real one lacks, and can choose the wrong order."], "structure": {"cell": {"a": 4.016, "b": 13.215, "c": 13.818}, "sites": [["Na", "4c", 0, 0.1123, 0.25], ["Pd", "4c", 0, 0.8403, 0.25], ["Np", "8f", 0, 0.3665, 0.069], ["S", "4a", 0, 0, 0], ["S", "4c", 0, 0.448, 0.25], ["S", "8f", 0, 0.2712, 0.6089]], "relaxed_in": "r²SCAN", "before_relaxation": {"source": "a calculated one from the Alexandria database", "left_out_as_compressed": true, "compared_with": "the relaxed cell, which is over 3% larger"}}, "values": {"formation_energy_eV_per_atom": -1.659, "energy_above_hull_meV_per_atom": 56, "cohesive_energy_eV_per_atom": 4.87, "band_gap_eV": 0.0, "states_at_fermi_level_per_eV_per_atom": 0.32, "unenhanced_sommerfeld_coefficient_mJ_per_K2_per_mol_of_atoms": 0.75, "density_g_per_cm3": 6.63, "volume_Å3_per_atom": 22.92, "magnetic_order": "ferromagnetic", "kind_of_order_is_decided_in_this_method": true, "net_moment_μB_per_formula_unit": 7.01, "formation_energy_with_spin_orbit_eV_per_atom": -1.626, "band_gap_with_spin_orbit_eV": 0.0, "states_at_fermi_level_with_spin_orbit_per_eV_per_atom": 0.35, "dimensions_of_bonding": 3, "is_polar": false, "nearest_neighbours_Å": {"Pd–S": 2.44, "Np–S": 2.72, "Na–S": 2.96}, "neighbours": {"Na": "6 S (2 at 2.96 and 4 at 3.19 Å) [NaS₆ trigonal prism; 2 more S at 3.76 Å]", "Pd": "4 S (2 at 2.44 and 2 at 2.46 Å) and 4 Np at 3.23 Å [PdS₄ tetrahedron]", "Np": "6 S at 2.72 to 2.84 Å and 2 Pd at 3.23 Å [NpS₆ octahedron, angles 83 to 94°]", "S1": "4 Np at 2.84 Å", "S2": "2 Pd at 2.46 Å (109° apart), 2 Np at 2.72 Å and 2 Na at 2.96 Å", "S3": "1 Pd at 2.44 Å, 3 Np (1 at 2.76 and 2 at 2.77 Å) and 2 Na at 3.19 Å"}, "shortest_distances_of_other_pairs_Å": {"Na–Pd": 3.59}, "lowest_mixture_of_other_formulas": [{"formula": "NaNpS2", "space_group": "R-3m", "share_of_atoms": 0.5, "formation_energy_eV_per_atom": -1.927, "structure_is_from": "OQMD"}, {"formula": "Np2S3", "space_group": "Pnma", "share_of_atoms": 0.25, "formation_energy_eV_per_atom": -2.181, "structure_is_from": "the Materials Project"}, {"formula": "Pd3NpS4", "space_group": "Pm-3n", "share_of_atoms": 0.2, "formation_energy_eV_per_atom": -1.031, "structure_is_by_analogy": true}, {"formula": "Pd", "share_of_atoms": 0.05}], "energy_above_that_mixture_meV_per_atom": 56}, "notes_on_the_results": {"notes": ["Through its 6 S, Na shares faces with 2 Na, edges with 3 Pd and 2 Np, and corners with 2 Pd and 12 Np. Through its 4 S, Pd shares edges with 3 Na and 4 Np, and corners with 2 Na, 2 Pd (Pd–S–Pd 109°) and 2 Np. Through its 6 S, Np shares edges with 1 Na, 2 Pd and 5 Np, and corners with 6 Na, 1 Pd and 3 Np (Np–S–Np 133 to 180°)."]}, "run_times": {"relaxation_and_ground_state": ["The learned potential PET-OMat, first guess at the structure, which DFT may not use (16 atoms): 11 s on 4 vCPUs (AMD EPYC).", "r²SCAN single point (16 atoms, 24 k-points, spin-polarised): 1.9 min on 4 vCPUs (Intel Xeon).", "r²SCAN single point, 15 runs (spin-polarised): from 63 s (16 atoms, 180 k-points, light settings) to 21 min (32 atoms, 90 k-points, light settings) on 16 vCPUs, summing to 1.8 h.", "r²SCAN relaxation, with its SCF unconverged (16 atoms, 180 k-points, spin-polarised, 1 step): 6.2 min on 16 vCPUs (Intel Xeon).", "r²SCAN relaxation, 3 runs (16 atoms, spin-polarised): from 15 min (288 k-points, 6 steps) to 35 min (180 k-points, 8 steps) on 16 vCPUs (Intel Xeon), summing to 75 min.", "r²SCAN single point with band energies, 2 runs (16 atoms, 288 k-points, spin-polarised): 11 min (bands at 11 k-points) and 12 min (bands at 124 k-points) on 16 vCPUs (Intel Xeon).", "r²SCAN single point with density of states (16 atoms, 96 k-points, 768-point k-mesh for the density of states, spin-polarised): 3.4 min on 16 vCPUs (AMD EPYC).", "r²SCAN+SOC single point with density of states (16 atoms, 96 k-points, 768-point k-mesh for the density of states): 54 min on 16 vCPUs (Intel Xeon).", "Together these used 72 vCPU-hours."]}}